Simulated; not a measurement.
{"formula": "LaTaSn", "space_group": "P4/nmm", "property": "relaxed structure and formation energy", "method": {"name": "r²SCAN", "program": "dft", "known_error": "On alloys and other crystals with few anions or none in our tests, it missed measured formation enthalpies by 0.05 eV per atom and volumes by 1.5% on average. Its competing phases and elements may have used any of our builds. Put on one zero, their energies agreed within 0.13 meV per atom in nine of ten, but about one magnetic run in fifty ended in another state."}, "notes": ["A learned potential took the relaxation's first steps, and DFT finished it. No distortion of lower symmetry was looked for, except any that an order of spins or orbitals brings, so the crystal may be unstable against one.", "The values with spin–orbit coupling rest on a further run, with no atom moved and the spins started along c. All the others leave it out.", "The hull is built from a list of measured and predicted phases of these elements, in the same method. Most of those were relaxed by a learned potential and then loosely by DFT, which in a few left the potential's cell as it was.", "In our tests the cohesive energies of 22 transition metals missed by 0.4 eV per atom on average, and a compound carries its elements' errors in proportion.", "The states at the Fermi level are averaged over about 0.1 eV.", "Our list of phases has no other structure of this formula, so none was compared.", "r²SCAN puts grey tin, the reference for Sn, about 0.1 eV per atom too far below white tin, the metal (against the real difference in Mehl et al., arXiv:2010.07168). So a metal's formation energy can be about 0.1 eV too high for each Sn atom, as our fit to measured intermetallics also finds, with a wide scatter. That changes its energy above the hull only where elemental Sn is a competing phase.", "r²SCAN can give a metal moments that are too large, or that the real one lacks, and can choose the wrong order."], "structure": {"origin_choice": 2, "cell": {"a": 4.259, "c": 8.769}, "sites": [["La", "2c", 0.25, 0.25, 0.3526], ["Ta", "2a", 0.75, 0.25, 0], ["Sn", "2c", 0.25, 0.25, 0.7728]], "relaxed_in": "r²SCAN", "before_relaxation": {"source": "a guess, made by putting other elements into a known structure and scaling its cell", "space_group": "P4/nmm", "origin_choice": 2, "cell": {"a": 4.265, "c": 8.808}, "sites": [["La", "2c", 0.25, 0.25, 0.3498], ["Ta", "2a", 0.75, 0.25, 0], ["Sn", "2c", 0.25, 0.25, 0.786]]}}, "values": {"formation_energy_eV_per_atom": -0.392, "energy_above_hull_meV_per_atom": 224, "cohesive_energy_eV_per_atom": 5.44, "band_gap_eV": 0.0, "states_at_fermi_level_per_eV_per_atom": 0.39, "unenhanced_sommerfeld_coefficient_mJ_per_K2_per_mol_of_atoms": 0.93, "density_g_per_cm3": 9.16, "volume_Å3_per_atom": 26.51, "magnetic_order": "ferromagnetic", "kind_of_order_is_decided_in_this_method": true, "net_moment_μB_per_formula_unit": 0.62, "formation_energy_with_spin_orbit_eV_per_atom": -0.396, "band_gap_with_spin_orbit_eV": 0.0, "states_at_fermi_level_with_spin_orbit_per_eV_per_atom": 0.4, "dimensions_of_bonding": 3, "is_polar": false, "nearest_neighbours_Å": {"Ta–Sn": 2.92, "La–Sn": 3.21}, "neighbours": {"La": "5 Sn (4 at 3.21 and 1 at 3.69 Å), 4 Ta at 3.75 Å and 4 La at 3.97 Å", "Ta": "4 Sn at 2.92 Å, 4 Ta at 3.01 Å and 4 La at 3.75 Å", "Sn": "4 Ta at 2.92 Å and 5 La (4 at 3.21 and 1 at 3.69 Å)"}, "lowest_mixture_of_other_formulas": [{"formula": "LaSn", "space_group": "Cmcm", "share_of_atoms": 0.667, "formation_energy_eV_per_atom": -0.919, "structure_is_from": "the Materials Project"}, {"formula": "Ta", "space_group": "P-42_1m", "share_of_atoms": 0.333, "formation_energy_eV_per_atom": -0.01, "lies_below_the_elements_reference": true, "structure_is_from": "the Materials Project"}], "energy_above_that_mixture_meV_per_atom": 224}, "notes_on_the_results": {"notes": ["The formation energy is relative to double hcp La, bcc Ta and grey Sn."]}, "run_times": {"relaxation_and_ground_state": ["The learned potential PET-MAD, first guess at the structure, which DFT may not use (6 atoms): 11 s on 4 vCPUs (AMD EPYC).", "r²SCAN single point, 9 runs: from 5 s (6 atoms, 64 k-points, spin-polarised) to 42 s (6 atoms, 512 k-points, spin-polarised) on 4 vCPUs (Intel Xeon), summing to 3.6 min.", "r²SCAN single point, 3 runs (spin-polarised): from 14 s (12 atoms, 96 k-points, light settings) to 93 s (24 atoms, 48 k-points, light settings) on 16 vCPUs (Intel Xeon), summing to 2.0 min.", "r²SCAN relaxation, 2 runs (spin-polarised): 27 s (12 atoms, 256 k-points, 5 steps) and 33 s (6 atoms, 216 k-points, 7 steps) on 16 vCPUs (Intel Xeon).", "r²SCAN single point with band energies (6 atoms, 512 k-points, bands at 144 k-points, spin-polarised): 24 s on 16 vCPUs (Intel Xeon).", "r²SCAN single point with density of states (6 atoms, 128 k-points, 1,024-point k-mesh for the density of states, spin-polarised): 20 s on 4 vCPUs (Intel Xeon).", "r²SCAN+SOC single point with density of states (6 atoms, 128 k-points, 1,024-point k-mesh for the density of states): 40 s on 16 vCPUs (Intel Xeon).", "Together these used 82 vCPU-minutes."]}}